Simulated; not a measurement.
{"formula": "Sr4Zn2Ga", "space_group": "R-3m", "property": "electric field gradients and quadrupole couplings", "method": {"name": "r²SCAN", "program": "dft", "known_error": "In our tests on 74 crystals, 83 quadrupole couplings of various elements lay typically 10% from the measured ones, and within 25% four times in five, though small ones can be far off."}, "notes": ["The gradients are for atoms at rest. Vzz is the tensor's principal value of largest size. A coupling is the size of eQVzz/h, for the isotope's tabulated quadrupole moment Q (Stone, IAEA, INDC(NDS)-0833, 2021). A site's number counts its element's sites in the structure's order."], "caution": "Some of these results are doubtful; see the notes after them.", "values": {"sites": {"Sr1": {"Vzz_1e21_V_per_m2": -3.61, "asymmetry": 0.0, "isotope": "87Sr", "quadrupole_coupling_size_MHz": 26.6, "highest_NQR_line_MHz": 4.44}, "Sr2": {"Vzz_1e21_V_per_m2": 3.61, "asymmetry": 0.0, "isotope": "87Sr", "quadrupole_coupling_size_MHz": 26.6, "highest_NQR_line_MHz": 4.44}, "Zn": {"Vzz_1e21_V_per_m2": -0.22, "asymmetry": 0.0, "isotope": "67Zn", "quadrupole_coupling_size_MHz": 0.664, "highest_NQR_line_MHz": 0.199}, "Ga": {"Vzz_1e21_V_per_m2": 0.03}}}, "structure": {"cell": {"a": 5.493, "c": 27.083}, "sites": [["Sr", "6c", 0, 0, 0.1231], ["Sr", "6c", 0, 0, 0.3737], ["Zn", "6c", 0, 0, 0.2506], ["Ga", "3a", 0, 0, 0]], "relaxed_in": "r²SCAN", "starting_structure": "a calculated one from the Alexandria database"}, "ground_state": {"method": "r²SCAN", "program": "dft", "energy_above_hull_meV_per_atom": 68, "magnetic_order": "none"}, "notes_on_the_results": {"notes": ["By Löwdin's projections, Ga's p orbital along the axis of Vzz holds 0.85 electrons, and the two across it 0.84 each on average. These counts move charge from anions to cations, so they compare only between sites with like neighbours, and to about 0.03 electron. In our tests an imbalance of under 0.2 electron followed the gradient poorly.", "At Sr1, Sr2 and Zn, a coarser mesh of k-points may change the gradient by up to a quarter, or by 0.04 × 10²¹ V/m² where it is small.", "At Ga the asymmetry comes out as 0.00, with Vzz along c (towards a neighbouring Sr), and 69Ga's coupling and highest NQR line as 0.121 and 0.06 MHz. Only Vzz is given as a value, and it shows only that the gradient is near zero, since in a metal so small a one may be mostly the k-mesh's noise."]}, "run_times": {"this_property": ["r²SCAN single point with electric field gradients (7 atoms, 1,728 k-points): 13 s on 16 vCPUs (AMD EPYC).", "r²SCAN single point with electric field gradients (7 atoms, 864 k-points): 25 s on 4 vCPUs (AMD EPYC).", "r²SCAN single point (7 atoms, 400 k-points): 16 s on 4 vCPUs (AMD EPYC).", "Together these used 6.2 vCPU-minutes."]}}